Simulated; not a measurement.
{"step": "Si3H8* + Cl* → SiH3SiH2SiH2* + HCl*", "face": "C54-TiSi₂(111)", "about": "Part of a network of reactions for the thermal atomic layer deposition of TiSi2 on itself. The slab was cut from the crystal at rev-vdW-DF2's lattice (a = 4.805, b = 8.267, c = 8.541 Å), and is 6.9 Å thick, with its lowest 42% of atoms held and Si outermost. In rev-vdW-DF2 it had the lowest surface energy of 26 endings of 9 low-index faces that aren't polar, each in its smallest cell, at chemical potentials midway between those of the film's equilibria with its two neighbouring solids. In rev-vdW-DF2's tests of this slab with Cl, CO and an adatom, a finer k-mesh than the energies' moved an energy of adsorption by up to 0.01 eV (1.1%), a wider cell (where the site was the same) by 0.006 eV (0.5%), and more held layers by 0.04 eV (3.5%), where the percentages are of those energies' mean size. The film is taken to be this form of the crystal, though it may grow in another, or be amorphous.", "method": "Plane-wave PAW DFT in our DFT code. rev-vdW-DF2 made the structures and vibrations, from starts that learned potentials proposed, and r²SCAN+rVV10, optB88-vdW and RPBE are single points on those structures. optB88-vdW is close kin to rev-vdW-DF2, so their agreement shows little, and RPBE has no dispersion, so it binds large fragments too weakly. A star marks what is adsorbed. Each fragment is alone in its cell on a clean face, where a film that grows is crowded and rough. Energies are electronic, with no zero-point energy unless they say so. The slab is Ti24Si48, with its lowest 30 atoms held, in a cell of 1.36 nm² by 25 Å, with a dipole correction. Its k-mesh is 2×2 shifted for structures and 3×3 for energies, which are extrapolated from a Gaussian smearing of 0.2 eV. Each energy had a search for lower electronic states. rev-vdW-DF2's also tested for a magnet, and the other methods have spin only where it found one. Wavenumbers are with the slab held still, so by the reduced mass the stretch of a bond to one of its atoms is too low, by up to about half where that atom is much the lighter. Reactants and products are each at their lowest found, and apart, from runs that aren't among those timed here. For a metal complex that any cycle doses, a whole silane, H2, O2, O3 and N2O, that is only among the forms in which it lands from the gas. Atoms count as bonded within 1.22 times the sum of their covalent radii plus 0.1 Å, and hollows of different stacking aren't told apart.", "search": "The learned potential PET-MAD began 18 scans and 40 guesses with the bonds half made, and refined the lowest, which it also tried at 24 other places. Another learned potential climbed from 32 copies of the lowest tops. DFT tried 4 of the lowest paths, and a lower one may exist. Moves between sites and conformers are taken to be faster than the step. One calculator jumped between all these structures, which is the likely cause of any warning on its trajectory's energy.", "known_errors": ["Against 15 barriers of small molecules on Ru, Rh, Ir and NiAl, derived from measurements (three are those of functionals that match molecular beams, one of them RPBE), the mean absolute error was 0.41 eV (46% of the mean size) in rev-vdW-DF2, 0.50 (55%) in r²SCAN+rVV10, 0.35 (39%) in optB88-vdW and 0.16 (18%) in RPBE. On average rev-vdW-DF2 put the 7 from the gas 0.56 eV (77%) too low, the 5 splittings on the surface 0.29 eV (31%) too low and the 3 recombinations 0.28 eV (22%) too high. In rev-vdW-DF2, 29 differences between them of over 0.2 eV (0.87 on average) were 58% off, and 86% had the right sign. So rev-vdW-DF2 missed our pass mark (0.2 eV and 25%, with differences under 50% off and 85% right in sign). RPBE met it. Trends between faces are barely tested. No measured case had a halogen, a precursor or a large ligand, or was on Mo or a silicide.", "A random 162 steps were searched again on PET-MAD alone, about three times as hard and from another seed. In rev-vdW-DF2 its top was over 0.1 eV lower (about 14% of a typical barrier) in 24, and that much higher in 11. Only 10 of the lower ones were converged saddles that lead to the products, and those were at most 0.5 eV lower.", "As a test of the program alone, VASP made r²SCAN+rVV10 single points on the same structures for 1099 steps of smaller fragments without spin. Its barriers differed from our DFT code's by a mean 0.004 eV (0.6% of their mean size), and by at most 0.03."], "outcome": "The top is a saddle that was converged on DFT's forces, with a negative curvature along its mode. DFT relaxations from its two sides gave the structures before and after it. Those could stop at 0.05 eV/Å, so either may be a shelf and no true minimum.", "top_above_the_reactants_eV": {"rev-vdW-DF2": 1.18, "r²SCAN+rVV10": 1.35, "optB88-vdW": 1.21, "RPBE": 1.12, "range": "0.23 eV, 19% of their mean size (0.17 eV without RPBE)"}, "reaction_energy_eV": {"rev-vdW-DF2": 0.64, "r²SCAN+rVV10": 0.66, "optB88-vdW": 0.7, "RPBE": 0.5, "range": "0.20 eV, 32% of their mean size (0.06 eV without RPBE)", "signs": "agree"}, "rates": {"about": "By transition-state theory, at kT/h over the highest in free energy of the top and the two sides, with no tunnelling, diffusion or count of equivalent paths. Where two fragments meet, a constant is per site, and is to be multiplied by both coverages. The adsorbate's atoms vibrate harmonically on a rigid slab, with imaginary modes and those under 50 cm⁻¹ raised to that, which understates the entropy of what is loosely bound.", "°C": [200, 300, 400], "forward": {"rev-vdW-DF2_zero_point_change_to_the_top_eV": -0.07, "rev-vdW-DF2_prefactor_over_the_top_at_300_°C_per_s": "1.3e+13", "log10_rate_constant_per_s": {"rev-vdW-DF2": [1.3, 3.4, 4.9], "r²SCAN+rVV10": [-0.6, 1.8, 3.5], "optB88-vdW": [0.9, 3.1, 4.6], "RPBE": [1.8, 3.9, 5.3], "range": [2.4, 2.1, 1.8], "range_without_RPBE": [1.9, 1.6, 1.4]}}, "backward": {"rev-vdW-DF2_zero_point_change_to_the_top_eV": -0.04, "rev-vdW-DF2_prefactor_over_the_top_at_300_°C_per_s": "2.5e+12", "log10_rate_constant_per_s": {"rev-vdW-DF2": [7.1, 8.0, 8.7], "r²SCAN+rVV10": [5.4, 6.6, 7.5], "optB88-vdW": [7.3, 8.2, 8.8], "RPBE": [6.2, 7.2, 8.0], "range": [1.9, 1.6, 1.3], "range_without_RPBE": [1.9, 1.6, 1.3]}}}, "in_rev-vdW-DF2": {"apart": {"Si3H8*": "Si to 1 Si and 1 Ti; H to 1 Si and 1 Ti; H to 1 Ti", "Cl*": "Cl to 1 Si and 1 Ti", "HCl*": "no bond to the slab", "SiH3SiH2SiH2*": "Si to 1 Si and 1 Ti; Si to 1 Ti; H to 1 Si and 1 Ti"}, "along_the_path": {"before": {"eV_against_the_top_on_the_structures_mesh": -1.13, "parting_Si8–H11_Å": 1.59, "forming_H11–Cl12_Å": 3.29, "bonded": "Si to 2 Si and 1 Ti; H to 1 Ti (×2); Si to 1 Si and 1 Ti; Cl to 1 Si and 1 Ti"}, "top": {"eV_against_the_top_on_the_structures_mesh": 0.0, "parting_Si8–H11_Å": 1.84, "forming_H11–Cl12_Å": 1.58, "bonded": "Si to 2 Si and 1 Ti; H to 1 Ti; Si to 1 Si and 1 Ti"}, "after": {"eV_against_the_top_on_the_structures_mesh": -0.4, "parting_Si8–H11_Å": 3.25, "forming_H11–Cl12_Å": 1.31, "bonded": "Si to 2 Si and 1 Ti; H to 1 Ti; Si to 1 Si and 1 Ti"}}, "at_the_top": {"bonds_to_the_slab_Å": {"Si5–Si(s)": [2.45, 2.86], "Si5–Ti(s)": [2.73], "H7–Ti(s)": [1.91], "Si8–Si(s)": [2.42], "Si8–Ti(s)": [2.67]}, "own_bonds_Å": {"Si1–H2": 1.49, "Si1–H3": 1.5, "Si1–H4": 1.5, "Si1–Si5": 2.37, "Si5–H6": 1.51, "Si5–H7": 1.62, "Si5–Si8": 2.91, "Si8–H9": 1.5, "Si8–H10": 1.5, "Si8–H11": 1.84, "H11–Cl12": 1.58}, "bader_charge_e": -0.6, "bader_charges_e": {"Si1": 2.01, "Si5": 1.0, "Si8": 1.24, "Cl12": -0.47}, "work_function_eV": {"clean": 4.68, "with_it": 4.83}, "d_band_centre_of_the_bonded_atoms_when_clean_eV": 1.13, "largest_move_of_a_slab_atom_Å": 0.32, "wavenumbers_cm-1": "790i 54 55 62 92 95 126 133 162 173 216 241 303 412 462 470 485 514 526 550 660 703 715 834 848 900 905 911 1207 1370 2049 2078 2101 2132 2145 2171", "structure_Å": "Si1 0.00 0.00 3.14; H2 0.22 1.47 2.99; H3 1.30 -0.72 2.99; H4 -0.55 -0.27 4.50; Si5 -1.56 -0.91 1.60; H6 -2.59 -1.72 2.34; H7 -0.60 -2.04 0.95; Si8 -3.21 1.49 1.56; H9 -3.85 0.59 2.58; H10 -2.17 2.30 2.27; H11 -4.62 2.67 1.46; Cl12 -5.56 3.74 2.14; Ti(s) -0.98 -1.81 -0.90; Si(s) -2.24 0.39 -0.36; Si(s) 0.25 0.48 -0.13; Ti(s) -4.08 2.01 -0.91"}}, "run_times": ["a search for a fragment's poses with the learned potential PET-MAD (83 atoms): 1,193 s on 16 vCPUs (AMD EPYC).", "a search for a step's saddles with the learned potential PET-MAD (84 atoms): 2,199 s on 16 vCPUs (AMD EPYC).", "rev-vdW-DF2 search for a saddle and its ends in our DFT code, with the learned potential PET-MAD choosing the steps, 2 runs (84 atoms): 689 to 1,373 s each on 16 vCPUs (AMD EPYC).", "rev-vdW-DF2 relaxation of a slab in our DFT code (72 atoms): 25 s on 16 vCPUs (AMD EPYC).", "rev-vdW-DF2 single point on a slab in our DFT code, with a search for lower electronic states, 3 runs (72 to 84 atoms): 14 to 347 s each on 16 vCPUs (AMD EPYC).", "r²SCAN+rVV10 single point on a slab in our DFT code, with a search for lower electronic states, 2 runs (72 to 84 atoms): 85 to 157 s each on 16 vCPUs (AMD EPYC).", "optB88-vdW single point on a slab in our DFT code, with a search for lower electronic states, 2 runs (72 to 84 atoms): 27 to 57 s each on 16 vCPUs (AMD EPYC).", "RPBE single point on a slab in our DFT code, with a search for lower electronic states, 2 runs (72 to 84 atoms): 19 to 40 s each on 16 vCPUs (AMD EPYC).", "searches for saddles and their ends with a learned potential, and not DFT (84 atoms): 8 s on one shared H100.", "rev-vdW-DF2 force constants of an adsorbate by finite differences in our DFT code, 2 runs (84 atoms): 572 to 594 s each on 16 vCPUs (AMD EPYC)."]}